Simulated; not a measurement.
{"formula": "Pd2Al3", "space_group": "I4/mmm", "property": "relaxed structure and formation energy", "method": {"name": "r²SCAN", "program": "dft", "known_error": "On alloys and other crystals with few anions or none in our tests, it missed measured formation enthalpies by 0.05 eV per atom and volumes by 1.5% on average. Its competing phases and elements may have used any of our builds. Put on one zero, their energies agreed within 0.13 meV per atom in nine of ten, but about one magnetic run in fifty ended in another state."}, "notes": ["A learned potential took the relaxation's first steps, and DFT finished it. No distortion of lower symmetry was looked for, except any that an order of spins or orbitals brings, so the crystal may be unstable against one.", "The hull is built from a list of measured and predicted phases of these elements, in the same method. Most of those were relaxed by a learned potential and then loosely by DFT, which in a few left the potential's cell as it was.", "In our tests the cohesive energies of 22 transition metals missed by 0.4 eV per atom on average, and a compound carries its elements' errors in proportion.", "The states at the Fermi level are averaged over about 0.1 eV.", "A label such as Al1 counts that element's sites, in the structure's order.", "The formation energy is relative to fcc Pd (ferromagnetic in r²SCAN, unlike the real metal; the moments lower that metal by about 10 meV per Pd atom) and fcc Al."], "values": {"formation_energy_eV_per_atom": -0.722, "energy_above_hull_meV_per_atom": 82, "cohesive_energy_eV_per_atom": 4.52, "band_gap_eV": 0.0, "states_at_fermi_level_per_eV_per_atom": 0.23, "unenhanced_sommerfeld_coefficient_mJ_per_K2_per_mol_of_atoms": 0.54, "density_g_per_cm3": 6.71, "volume_Å3_per_atom": 14.54, "magnetic_order": "none", "dimensions_of_bonding": 3, "is_polar": false, "nearest_neighbours_Å": {"Pd–Al": 2.59}, "neighbours": {"Pd": "9 Al (4 at 2.59, 4 at 2.72 and 1 at 2.83 Å) and 1 Pd at 3.04 Å", "Al1": "8 Pd at 2.72 Å and 6 Al (2 at 2.78 and 4 at 3.19 Å)", "Al2": "5 Pd (4 at 2.59 and 1 at 2.83 Å) and 5 Al (4 at 2.75 and 1 at 2.78 Å)"}, "lowest_mixture_of_other_formulas": [{"formula": "PdAl", "space_group": "P2_13", "share_of_atoms": 0.554, "formation_energy_eV_per_atom": -0.926, "structure_is_from": "the Materials Project"}, {"formula": "Pd8Al21", "space_group": "I4_1/a", "share_of_atoms": 0.446, "formation_energy_eV_per_atom": -0.556, "structure_is_from": "the Materials Project"}], "energy_above_that_mixture_meV_per_atom": 39}, "measured": ["Measured on Pd2Al3 (P-3m1): density 6.132 g/cm³ (X-ray)."], "structure": {"cell": {"a": 3.192, "c": 14.273}, "sites": [["Pd", "4e", 0, 0, 0.3934], ["Al", "2a", 0, 0, 0], ["Al", "4e", 0, 0, 0.195]], "relaxed_in": "r²SCAN", "before_relaxation": {"source": "a calculated one from the Alexandria database", "space_group": "I4/mmm", "cell": {"a": 3.241, "c": 14.186}, "sites": [["Pd", "4e", 0, 0, 0.3934], ["Al", "2a", 0, 0, 0], ["Al", "4e", 0, 0, 0.1956]]}}, "notes_on_the_results": {"notes": ["The crystal lies 82 meV per atom above another structure of this formula, one from the Materials Project in space group P-3m1. That structure has a formation energy of −0.804 eV per atom and 15.9 Å³ per atom, and is listed with 5 atoms in its primitive cell. On its own mesh of k-points, that structure's gap is zero in r²SCAN. The Materials Project or the COD lists a sample in that space group.", "No lower state came from starting with parallel spins."]}, "run_times": {"relaxation_and_ground_state": ["The learned potential PET-MAD, first guess at the structure, which DFT may not use (5 atoms): 12 s on 4 vCPUs (AMD EPYC).", "r²SCAN single point, 5 runs (5 atoms): from 5 s (147 k-points, spin-polarised) to 18 s (1,600 k-points) on 4 vCPUs (Intel Xeon), summing to 54 s.", "r²SCAN relaxation (5 atoms, 512 k-points, 6 steps): 9 s on 4 vCPUs (Intel Xeon).", "r²SCAN relaxation (5 atoms, 1,600 k-points, 4 steps): 10 s on 16 vCPUs (Intel Xeon).", "r²SCAN single point with band energies (5 atoms, 576 k-points, bands at 255 k-points): 20 s on 4 vCPUs (Intel Xeon).", "Together these used 9.0 vCPU-minutes."]}}